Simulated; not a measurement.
{"formula": "BaBi2O4", "space_group": "C2/m", "property": "doping limits", "method": {"name": "r²SCAN+rVV10 supercells of the charged native defects, at one k-point, corrected for their size, and set against HSE06's band edges", "program": "VASP 6.6.1, with our DFT code for the band edges and the permittivity, and pydefect 0.10.1 for the correction", "known_error": "Where two crystals' limits differed by 0.75 eV or more, the one with the lower value had reached the higher measured carrier density in 26 of 26 p-type pairs, mostly against three oxides, and 36 of 47 n-type ones, and in wide gaps the limits can be too hopeful by 0.7 eV or more."}, "notes": ["The limits are from vacancies of Ba, Bi and O; interstitial Ba, Bi and O; the antisites O on Ba, O on Bi, Ba on O, Bi on O, Bi on Ba and Ba on Bi. Of the sites of O, only three were calculated. Net charges are in brackets, with any spin. With its electrons paired, each is taken at its usual charges, or, if it has none, at growing charges of both signs, up to one that is too great for it, and beyond 4 only as far as its ions' full charges lead. Unpaired electrons are tried where one of those states has a level for them. A listed state needn't be the defect's stable one anywhere in the gap, and at a high charge may include carriers that the host traps beside it. The supercell has 56 atoms, and its images lie 10.7 Å apart. There, at one mean-value k-point, away from Γ, VASP relaxed 114 defect structures with PBEsol, and then, with r²SCAN+rVV10, each defect's best at each charge that it held. A relaxation stops, often at its first step in the second functional, once it is predicted to gain under 4 meV more in the first or 8 meV in the second, and that gain is counted. One that runs out of steps may have up to 50 meV left. The size correction (after Kumagai and Oba) uses a static permittivity of 9 to 38 by axis.", "A limit is the Fermi level at which the first of these native defects costs nothing, and says nothing of whether a dopant dissolves or is shallow.", "The remaining notes are on the crystal's structure and ground state.", "Without spin–orbit coupling, a wide gap in r²SCAN+rVV10 of an oxide of Bi is typically within about 10% of the measured edge of absorption.", "With spin–orbit coupling a gap in r²SCAN+rVV10 is usually too narrow, so it needn't be nearer the real one than the gap without."], "caution": "Some of these results are doubtful; see the notes after them.", "values": {"host_band_gap_eV": 3.72, "n_type_limit_below_conduction_band_eV": 0.53, "growth_for_these_limits": "the best for each doping"}, "structure": {"cell": {"a": 19.614, "b": 4.425, "c": 6.076, "beta": 91.65}, "sites": [["Ba", "4i", 0.232, 0, 0.2672], ["Bi", "4i", 0.0993, 0, 0.8142], ["Bi", "4i", 0.4296, 0, 0.736], ["O", "4i", 0.0843, 0, 0.165], ["O", "4i", 0.2022, 0, 0.8403], ["O", "4i", 0.3367, 0, 0.5785], ["O", "4i", 0.4033, 0, 0.0739]], "relaxed_in": "r²SCAN+rVV10", "starting_structure": "a calculated one, made by putting other elements into a structure from the Materials Project or the Crystallography Open Database and relaxing it with the learned potential PET-OMat"}, "ground_state": {"method": "r²SCAN+rVV10", "program": "our DFT code", "energy_above_hull_meV_per_atom": 0, "magnetic_order": "none"}, "notes_on_the_results": {"notes": ["Aligned by the mean electrostatic potential, HSE06's valence-band top lies 0.52 eV below r²SCAN+rVV10's, and its conduction-band bottom 0.19 eV above r²SCAN+rVV10's, whose gap is 3.02 eV with the supercell's settings. These values leave out spin–orbit coupling, which narrows the ground state's gap by 0.16 eV. The chemical potentials are bounded by the crystal's competing phases, calculated in our DFT code with r²SCAN+rVV10 at 0 K, and by O₂ at 1000 K and 1 bar, with free energies from CODATA and the NIST-JANAF tables. Any lower form of its own formula is ignored.", "p-type limit: 1.67 eV, counted from the valence-band top into the gap. With the Fermi level there, Bi on Ba (+) costs nothing. This is in the growth that favours p-type doping most, with chemical potentials, counted from the elements at 0 K, of −4.96 eV for Ba, −1.49 eV for Bi and −1.30 eV for O, in equilibrium with solid Ba₂Bi₂O₅ from the Materials Project and solid BaBiO₃ from the Materials Project.", "In that growth, with the Fermi level at the valence-band top, the formation energies, in the order in which the donors would pin it, are −1.67 eV for Bi on Ba (+), −2.45 eV for the O vacancy (2+), −2.18 eV for Bi on Ba (2+, spin 1/2), −2.66 eV for Bi on Ba (3+), −2.93 eV for Bi on O (5+), −1.76 eV for interstitial Bi (3+), −2.05 eV for interstitial Bi (4+, spin 1/2), −1.95 eV for Ba on O (4+), −2.26 eV for interstitial Bi (5+), −1.24 eV for Bi on O (4+, spin 1/2), 0.11 eV for Bi on O (3+), 0.35 eV for Ba on O (3+, spin 1/2), 1.03 eV for interstitial Ba (2+), 2.62 eV for O on Bi (4+, spin 1/2), 1.93 eV for Bi on O (2+, spin 1/2), 1.98 eV for Ba on O (2+), 3.09 eV for O on Bi (3+, spin 1), 3.28 eV for O on Bi (2+, spin 1/2), 3.85 eV for Bi on O (+) and 4.47 eV for O on Bi (+). For a lower form of O on Bi (3+, spin 1) there is only a rough estimate from PBEsol, by which it would pin the Fermi level later. Bi on Ba (+) has 6 O at 2.23 to 2.65 Å, where Ba had 7 O at 2.64 to 2.95 Å (of which 1 O is now 3.54 Å away).", "n-type limit: 0.53 eV, counted from the conduction-band bottom into the gap. With the Fermi level there, interstitial O (2−) costs nothing. This is in the growth that favours n-type doping most, with chemical potentials, counted from the elements at 0 K, of −3.97 eV for Ba, 0.00 eV for Bi and −2.30 eV for O, in equilibrium with elemental Bi and solid Ba₂Bi₂O₅ from the Materials Project.", "In that growth, with the Fermi level at the conduction-band bottom, the formation energies, in the order in which the acceptors would pin it, are −1.07 eV for interstitial O (2−), −0.90 eV for O on Ba (4−), −0.45 eV for the Ba vacancy (2−), 0.21 eV for the Bi vacancy (3−), 0.17 eV for Ba on Bi (−), 1.21 eV for O on Ba (3−, spin 1/2), 0.61 eV for interstitial O (−, spin 1/2), 2.30 eV for Bi on O (3−), 1.66 eV for the Bi vacancy (2−, spin 1/2), 2.52 eV for O on Bi (3−), 2.30 eV for O on Ba (2−), 2.71 eV for Bi on O (2−, spin 1/2), 3.25 eV for O on Bi (2−, spin 1/2), 2.21 eV for Bi on O (−), 2.24 eV for the Ba vacancy (−, spin 1/2), 4.70 eV for Ba on O (2−), 4.50 eV for O on Ba (−, spin 1/2), 5.27 eV for Ba on O (−, spin 1/2) and 5.31 eV for O on Bi (−). Where a defect costs more at a greater charge, by these energies it never takes that charge with the Fermi level in the gap. For a lower form of Ba on O (2−) and Ba on O (4−) there is only a rough estimate from PBEsol, by which each would pin the Fermi level later. Interstitial O (2−) has 4 Bi at 2.33 to 2.75 Å.", "HSE06 often falls short in a gap this wide. DD-RSH-CAM, a hybrid whose exact exchange follows the crystal's screening in r²SCAN, puts the band edges 4.5 eV apart, by our DFT code and without spin–orbit coupling. In oxides that is often 0.5 eV or more too wide. With its edges in place of HSE06's, the same defects would give a p-type limit of 2.25 eV and an n-type limit of 0.78 eV. In our tests on four oxides and nitrides, published n-type limits lay within about 0.2 eV of DD-RSH-CAM's, and three p-type ones between the two hybrids'.", "O on Ba (2+) and O on Ba (+) are left out, since each doesn't hold that charge here, and takes electrons from the valence band or from distant atoms. O on Bi (5−) and O on Bi (4−) are left out, since each doesn't hold that charge here, and gives electrons to the conduction band or to distant atoms. Whether a defect holds a charge was tested only in PBEsol or r²SCAN, so a state that is left out might be held with the Fermi level between r²SCAN's band edge and HSE06's.", "The remaining notes are on the crystal's structure and ground state.", "The crystal's relaxation moved far from the starting structure."]}, "run_times": {"this_property": ["Our DFT code, r²SCAN single point (14 atoms, 36 k-points): 8 s on 4 vCPUs (AMD EPYC 9R45).", "Our DFT code, r²SCAN single point (14 atoms, 144 k-points): 12 s on 16 vCPUs (AMD EPYC).", "Our DFT code, r²SCAN single point with band energies, 4 runs (14 atoms): from 13 s (100 k-points, bands at 4 k-points) to 29 s (36 k-points, bands at 90 k-points) on 4 vCPUs (Intel Xeon), summing to 86 s.", "Our DFT code, HSE06 single point with band energies (14 atoms, 25 k-points, bands at 6 k-points): 93 s on 16 vCPUs (AMD EPYC).", "Our DFT code, r²SCAN DFPT Γ-point phonons, permittivity and Born charges with their ground state (14 atoms, 36 k-points, further k-points of its own for the field's response): 1.7 min on 4 vCPUs (Intel Xeon 6975P-C).", "pydefect, finite-size charge corrections, 154 runs: 1 to 3 s each on 4 vCPUs (AMD EPYC), summing to 6.0 min.", "Our DFT code, r²SCAN DFPT permittivity and Born charges with their ground state (14 atoms, 36 k-points, further k-points of its own for the field's response): 69 s on 4 vCPUs (Intel Xeon Platinum 8259CL).", "Our DFT code, RPA@r²SCAN dielectric matrix at one q-point with its ground state (14 atoms, 4 k-points, 1,100 empty bands, 150 eV screening cutoff): 29 s on 16 vCPUs (Intel Xeon).", "Our DFT code, DD-RSH-CAM single point (14 atoms, 25 k-points): 77 s on 16 vCPUs (AMD EPYC).", "Our DFT code, DD-RSH-CAM's screened stand-in single point with band energies (14 atoms, 25 k-points, bands at 6 k-points): 1.8 min on 16 vCPUs (Intel Xeon).", "Its runs, timed or not, include those on the perfect crystal, and any on an element, but not those behind its hull of competing phases."]}}